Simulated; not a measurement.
{"formula": "In2Ti2O7", "space_group": "C2/m", "property": "point defect", "of": {"defect": "N on O's site", "site": ["O", "4i", 0.429, 0, 0.7271]}, "method": {"name": "HSE06 supercell at one k-point, with the atoms held where r²SCAN left them after a search in PBEsol, and corrected for its size", "program": "VASP 6.6.1, with our DFT code for the band gap and the permittivities, and pydefect 0.10.1 for the correction"}, "notes": ["In such a compound of Ti, HSE06's gap may be too wide as well as too narrow, and the levels' depths err with it.", "The remaining notes are on the crystal's structure and ground state.", "In a wide-gap oxide of Ti, V, Nb, Ta, Mo or W, the gap in r²SCAN is typically 0 to 15% below the measured edge of absorption, by our tests."], "caution": "Some of these results are doubtful; see the notes after them.", "structure": {"cell": {"a": 6.493, "b": 9.064, "c": 5.208, "beta": 100.72}, "sites": [["In", "4g", 0, 0.3117, 0], ["Ti", "4i", 0.2501, 0, 0.3994], ["O", "2c", 0, 0, 0.5], ["O", "4i", 0.429, 0, 0.7271], ["O", "8j", 0.2322, 0.1699, 0.2062]], "relaxed_in": "r²SCAN", "starting_structure": "a calculated one, made by putting other elements into a structure from the Materials Project or the Crystallography Open Database and relaxing it with the learned potential PET-OMat"}, "values": {"host_band_gap_eV": 4.86, "stable_charges": null, "transition_levels": [{"charges": "+3/+2", "above_valence_band_eV": 1.48, "below_conduction_band_eV": 3.38}, {"charges": "+2/0", "above_valence_band_eV": null, "below_conduction_band_eV": null}, {"charges": "0/-1", "above_valence_band_eV": 2.1, "below_conduction_band_eV": 2.76}]}, "ground_state": {"method": "r²SCAN", "program": "our DFT code", "energy_above_hull_meV_per_atom": 33, "magnetic_order": "none"}, "notes_on_the_results": {"notes": ["Charges from +3 to −1 were calculated, in a supercell of 66 atoms whose images lie 10.4 Å apart. There, at one mean-value k-point, away from Γ, VASP relaxed 19 defect structures with PBEsol, and then, with r²SCAN, the best at each charge that the defect held. A relaxation stops, often at its first step in the second functional, once it is predicted to gain under 4 meV more in the first or 8 meV in the second, and that gain is counted. One that runs out of steps may have up to 50 meV left. The size correction (after Kumagai and Oba) uses a static permittivity of 10.6 to 18.1 by axis. Of three sites it is on the one that is lowest at a charge of −1, by 0.16 and 0.47 eV in PBEsol. Its other charges were started only there, and on another site its levels may differ.", "VASP then ran HSE06 on five of the defect's structures and on the perfect cell, with the atoms held. Those are the states that were stable in r²SCAN or might become so, and the hybrid hasn't tested any other charge. The valence-band top is the perfect cell's highest level, moved by r²SCAN's step from its k-point to the true top, and the gap of 4.9 eV is HSE06's by our DFT code.", "The study in r²SCAN has these doubts. The closed shell at a charge of +1 came out unstable beside a stable open one, from whose structure it wasn't started. So a lower form or spin of it may have been missed, and its energy and levels aren't settled. The hybrid ran only on its structures, so a level beside a charge of +1 isn't settled here either.", "As the Fermi level rises through the gap, the defect's charge seems to go from +3 to +2, then 0, then −1. (+3/+2) lies 1.48 eV above the valence-band top and 3.38 eV below the conduction-band bottom. (+2/0) isn't settled, and came out 1.91 eV above the valence-band top and 2.95 eV below the conduction-band bottom. It takes more than one electron at once (negative U), and there the charge +1 lies 0.13 eV higher. (0/−1) lies 2.10 eV above the valence-band top and 2.76 eV below the conduction-band bottom.", "Counting from the valence-band top, the study from r²SCAN's energies, in the same gap, has (+3/+2) at 1.43 eV; (+2/0) at 1.78 eV; (0/−1) at 2.09 eV. Not all of that study's levels are settled.", "At a charge of −1, it has 2 Ti at 1.86 to 2.19 Å and 2 In at 2.16 Å, where O had 2 Ti at 1.88 to 2.30 Å and 2 In at 2.21 Å. At a charge of 0, with one unpaired electron and 70% of the atoms' spin on one N, it has 1 Ti at 1.93 Å and 2 In at 2.19 Å, where O had 1 Ti at 1.88 Å and 2 In at 2.21 Å. At a charge of +2, with one unpaired electron and 81% of the atoms' spin on one N and one O, it has 1 O at 1.35 Å and 1 Ti at 2.00 Å, where O had 1 Ti at 1.88 Å and 2 In at 2.21 Å (of which 2 In are now 2.47 Å away), and lies 0.8 Å off the site, and one O atom has moved 0.9 Å towards the defect's site. At a charge of +3, with two unpaired electrons and 86% of the atoms' spin on one N and one O, it has 1 O at 1.25 Å and 1 In at 2.39 Å, where O had 1 Ti at 1.88 Å and 2 In at 2.21 Å (of which 1 In is now 2.92 Å away and 1 Ti is now 2.21 Å away), and lies 0.8 Å off the site, and one Ti atom has moved 1.2 Å off its site.", "At a charge of +3, HSE06 leaves a force of 1.4 eV/Å, net of any in the perfect cell, on an atom, so that state might gain up to some tenths of an eV by relaxing.", "No charge more positive than +3 was calculated, though it may reach one, so a level may be missing. Each charge's spin was chosen at a k-point that splits degenerate levels, and in PBEsol unless another came close there, so a higher one may be the true one. Only the nearest neighbours are listed, so longer bonds may be left out."], "on_the_method": {"known_error": "Only two deep acceptors' levels were checked, which were 0.06 and 0.13 eV deeper than measured."}}, "run_times": {"this_property": ["Our DFT code, r²SCAN single point (11 atoms, 64 k-points): 7 s on 4 vCPUs (AMD EPYC).", "Our DFT code, HSE06 single point with band energies (11 atoms, 36 k-points, bands at 5 k-points): 35 s on 16 vCPUs (AMD EPYC).", "Our DFT code, r²SCAN single point with band energies (11 atoms, 144 k-points, bands at 4 k-points): 9 s on 4 vCPUs (AMD EPYC).", "Our DFT code, r²SCAN DFPT Γ-point phonons, permittivity and Born charges with their ground state (11 atoms, 64 k-points, further k-points of its own for the field's response): 20 s on 16 vCPUs (AMD EPYC).", "pydefect, finite-size charge corrections, 24 runs: 2 to 3 s each on 4 vCPUs, summing to 58 s.", "Its runs, timed or not, include those on the perfect crystal, and the semilocal search for the defect's structures."]}}